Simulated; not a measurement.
{"formula": "Ca2N2At", "space_group": "C2/c", "property": "refractive index and optical absorption", "method": {"name": "r²SCAN by independent particles, moved to HSE06's gap, without excitons, local fields, phonons or spin–orbit coupling", "program": "dft", "known_error": "We have no test on magnets, and in our tests on 54 other crystals with direct gaps over 1.2 eV, it missed the refractive index measured below the gap by 3% on average."}, "notes": ["The onsets share the error of HSE06's gap. We have no test on such magnets, and in our tests on 44 magnetic insulators of 3d metals HSE06 missed the measured gap by 0.7 eV on average.", "The remaining notes are on the crystal's structure and ground state.", "Nearly all the compounds of At from which the hull is built are copies of like elements' compounds, so a missing competing phase is likelier than usual.", "Spin–orbit coupling, left out unless a result names it, is strong in At. In our r²SCAN tests it raised four astatides' formation energies by 0.2 eV per At atom, lowered KAtF₄'s by as much, and narrowed the astatides' gaps by up to 0.9 eV.", "r²SCAN can choose the wrong magnetic order, or give one to a crystal that really has none."], "caution": "The crystal's structure or ground state is in some doubt; see the notes after the results.", "structure": {"cell": {"a": 15.089, "b": 4.27, "c": 6.712, "beta": 100.91}, "sites": [["Ca", "8f", 0.1662, 0.2248, 0.1677], ["N", "8f", 0.2277, 0.3738, 0.5248], ["At", "4e", 0, 0.7479, 0.25]], "relaxed_in": "r²SCAN", "starting_structure": "a guess, made by putting other elements into another crystal's structure, with its cell estimated from like compounds, by learned potentials and a fit to DFT's volumes"}, "values": {"refractive_index_at_long_wavelengths": 2.65, "electronic_permittivity": 7.17, "refractive_index_at_589_nm": 2.25, "refractive_index_at_589_nm_by_polarisation": {"along b": 2.3, "at 16° from c": 2.15, "at 27° from a": 2.3}, "birefringence_at_long_wavelengths": 0.834, "birefringence_at_589_nm": 0.151, "abbe_number": null, "onset_of_direct_absorption_at_1_per_μm_eV": 1.14, "onset_above_band_gap_eV": 0.22, "onset_of_direct_absorption_at_10_per_μm_eV": 1.47, "direct_absorption_at_589_nm_per_μm": 28, "efficiency_of_an_ideal_solar_cell_0.5_μm_thick_by_direct_absorption_percent": 23.9}, "ground_state": {"method": "r²SCAN", "program": "dft", "energy_above_hull_meV_per_atom": 29, "magnetic_order": "antiferromagnetic"}, "notes_on_the_results": {"notes": ["Every transition is moved up by 0.76 eV, which makes the least direct gap 1.12 eV, as in HSE06. The band gap in HSE06 is 0.91 eV, and without phonons nothing is absorbed between the two.", "The transition across r²SCAN's least direct gap is weak: its Kane energy 2|p|²/m is 0.01 eV, as a mean over polarisations. No transition at that point up to 3.0 eV higher has a mean Kane energy of 1 eV.", "Some polarisation reaches 1 per μm at 1.12 eV, and at 1.29 eV all of them do, a spread of 0.17 eV. The first polarisation lies at 13° from b and the last at 17° from a, 78° apart.", "Up to 8 eV, the mean ε₂, smoothed by 0.1 eV, has peaks of 7.2 at 1.6 eV, 4.3 at 4.2 eV and 7.1 at 7.5 eV.", "Light of 589 nm lies above the direct gap, so the index there is the real part of a complex one, which we haven't tested and which can change fast with the wavelength. The mean index doesn't rise from 656 nm to 486, where it is 2.57 and 1.69, so it has no Abbe number.", "The mean indices, the absorption, its onsets and the efficiency are from n and k averaged over the three principal polarisations, whose permittivities are the eigenvalues of the complex tensor. The electronic permittivity is the mean of those eigenvalues in the static limit, and so needn't be the mean index squared. At 589 nm the three polarisations have indices of 2.15, 2.30 and 2.30, and coefficients 4πk/λ of 9.0, 71 and 2.5 per μm. The onsets that are given for single polarisations are for linear ones, which needn't be these. Where the polarisations differ much, a real film or powder can be far from their mean, depending on its grains' size and orientation. Strong transitions at lower photon energies push at least one polarisation's ε₁ near or below zero there. Local fields and those transitions' lifetimes would move and weaken that resonance, so the values at this wavelength are only rough.", "Sunlight (AM1.5G) offers 52.1 mA/cm² above the band gap of 0.91 eV, of which a film 500 nm thick on a mirror, with no reflection at its front, absorbs 41.8 by direct transitions. With only the radiative loss of a perfect absorber with that gap, a film's efficiency would be 23.9%. That is as uncertain as the absorption near the edge.", "The shift exceeds the gap that it corrects, so the strength of the absorption near the edge is uncertain. Where that absorption is strong, the index is uncertain too, even at long wavelengths. In a magnet one shift for all transitions is crude, and those within an ion's own shell, which colour many such crystals, are missing. Its magnetic order, with its orbitals, has less symmetry than the given structure, and so adds to any difference between polarisations. Domains, or warmth, would average that part out. Local fields, which are strong in a molecule or a molecular ion, would lower the index most along its bonds, and can halve the birefringence. If p, d or f levels of At form a band edge, spin–orbit coupling mixes them, which can brighten a weak or forbidden transition, though not one that parity forbids, and can shrink the spread between polarisations.", "The remaining notes are on the crystal's structure and ground state.", "In its magnetic order, a distortion shifts atoms by up to 0.01 Å, which is averaged out in the structure that is given.", "In r²SCAN, a gap as narrow as this crystal's is often half the real one, or less."]}, "run_times": {"this_property": ["HSE06 single point with band energies (20 atoms, 18 k-points, bands at 8 k-points, spin-polarised): 4.9 min on 16 vCPUs (Intel Xeon).", "r²SCAN single point with independent-particle optics, 2 runs (20 atoms, 280 k-points, spin-polarised): 4.8 min (1 k-point for the optics, 65 empty bands) and 3.5 h (121 empty bands, k·p interpolation between the k-points) on 16 vCPUs (Intel Xeon).", "Together these used 58 vCPU-hours."]}}